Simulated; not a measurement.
{"formula": "AgMg2InS4", "space_group": "I-42m", "property": "point defect", "of": {"defect": "S vacancy"}, "method": {"name": "DD-RSH-CAM supercell at one k-point, with the atoms held where r²SCAN left them after a search in PBEsol, and corrected for its size", "program": "VASP 6.6.1, with our DFT code for the band gap and the permittivities, and pydefect 0.10.1 for the correction", "known_error": "Seven anion vacancies' levels were 0.2 eV from measured ones on average."}, "notes": ["Charges from +2 to 0 were calculated, in a supercell of 48 atoms whose images lie 10.8 Å apart. There, at one mean-value k-point, away from Γ, VASP relaxed seven defect structures with PBEsol, and then, with r²SCAN, the best at each charge that the defect held. A relaxation stops, often at its first step in the second functional, once it is predicted to gain under 4 meV more in the first or 8 meV in the second, and that gain is counted. One that runs out of steps may have up to 50 meV left. The size correction (after Kumagai and Oba) uses a static permittivity of 7.4 to 7.6 by axis.", "The remaining notes are on the crystal's structure and ground state.", "r²SCAN puts Cu's and Ag's filled d levels too high, so such a compound's gap is typically 0.6 to 1.1 eV too narrow, and can close."], "caution": "Some of these results are doubtful; see the notes after them.", "values": {"host_band_gap_eV": 3.61, "stable_charges": [2, 0], "further_charges_may_be_stable": true, "transition_levels": [{"charges": "+2/0", "above_valence_band_eV": 1.78, "below_conduction_band_eV": 1.84}]}, "structure": {"cell": {"a": 5.797, "c": 11.238}, "sites": [["Ag", "2a", 0, 0, 0], ["Mg", "4d", 0, 0.5, 0.25], ["In", "2b", 0, 0, 0.5], ["S", "8i", 0.2429, 0.2429, 0.3698]], "relaxed_in": "r²SCAN", "starting_structure": "a calculated one from the Alexandria database"}, "ground_state": {"method": "r²SCAN", "program": "our DFT code", "energy_above_hull_meV_per_atom": 15, "magnetic_order": "none"}, "notes_on_the_results": {"notes": ["VASP then ran DD-RSH-CAM on three of the defect's structures and on the perfect cell, with the atoms held. Those are the states that were stable in r²SCAN or might become so, and the hybrid hasn't tested any other charge. The valence-band top is the perfect cell's highest level, moved by r²SCAN's step from its k-point to the true top, and the gap of 3.6 eV is DD-RSH-CAM's by our DFT code. DD-RSH-CAM's share of exact exchange falls from 100% at short range to 21% at long range, which is the inverse of the crystal's electronic permittivity, and is half way between at 0.4 Å.", "As the Fermi level rises through the gap, the defect's charge goes from +2 to 0. (+2/0) lies 1.78 eV above the valence-band top and 1.84 eV below the conduction-band bottom. It takes more than one electron at once (negative U), and there the charge +1 lies 0.18 eV higher. No negative state was found to be stable in the gap.", "Counting from the valence-band top, the study from r²SCAN's energies, in HSE06's gap of 2.8 eV, has (+2/0) at 1.07 eV. That puts (+2/0) 1.75 eV below HSE06's conduction-band bottom.", "At a charge of +2, its 2 nearest Mg (at first 2.45 Å away) move about 0.7 Å outwards, its nearest In (at first 2.47 Å away) moves about 0.75 Å outwards, and its nearest Ag (at first 2.57 Å away) moves about 0.6 Å outwards. At a charge of 0, its 2 nearest Mg (at first 2.45 Å away) move by under 0.05 Å on average, its nearest In (at first 2.47 Å away) moves about 0.55 Å inwards, and its nearest Ag (at first 2.57 Å away) moves about 0.85 Å inwards.", "No run was made at a negative charge, since the search stops where PBEsol shows no level of the defect's own for more electrons, so such a state isn't ruled out."]}, "run_times": {"this_property": ["Our DFT code, r²SCAN DFPT permittivity and Born charges with their ground state (8 atoms, 75 k-points, further k-points of its own for the field's response): 34 s on 4 vCPUs (AMD EPYC).", "Our DFT code, RPA@r²SCAN dielectric matrix at one q-point with its ground state (8 atoms, 4 k-points, 788 empty bands, 150 eV screening cutoff): 19 s on 16 vCPUs (AMD EPYC).", "Our DFT code, DD-RSH-CAM single point (8 atoms, 75 k-points): 38 s on 16 vCPUs (AMD EPYC).", "Our DFT code, r²SCAN single point (8 atoms, 75 k-points): 7 s on 4 vCPUs (AMD EPYC).", "Our DFT code, HSE06 single point (8 atoms, 75 k-points): 27 s on 16 vCPUs (AMD EPYC).", "Our DFT code, r²SCAN single point with band energies (8 atoms, 5×5×5 k-mesh, bands at 4 k-points): 8 s on 4 vCPUs (AMD EPYC).", "Our DFT code, r²SCAN DFPT Γ-point phonons, permittivity and Born charges with their ground state (8 atoms, 75 k-points, further k-points of its own for the field's response): 19 s on 16 vCPUs (AMD EPYC).", "pydefect, finite-size charge corrections, 8 runs: 2 to 3 s each on 4 vCPUs, summing to 20 s.", "Its runs, timed or not, include those on the perfect crystal, and the semilocal search for the defect's structures."]}}